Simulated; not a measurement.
{"material": "amorphous SiO₂/largely crystalline HfO₂ with an oxide layer of 50% Rb and 50% Ta", "family": "dipole layers between amorphous silica and largely crystalline hafnia", "design": {"dopant": "Rb", "codopant": "Ta", "share": 50}, "added_cations_1e14_per_cm2": {"Rb": 3.63, "Ta": 3.63}, "method": "Learned potentials made this structure. NEP89 quenched the two films, and PET-MAD relaxed them, and then, with every mass set to 25 u, melted the middle of the stack at 5000 K, held it at 3200 K for 4.5 ps, cooled it to 1400 K in 9 ps and then to 100 K, and relaxed it. r²SCAN at 500 eV (PAW, Γ point, dipole correction) then relaxed it for up to 12 steps, towards 0.12 eV/Å. Atoms tagged 0 stayed where the potentials put them, and those tagged 2 moved as one body. The undoped stacks' and crystalline oxides' values were calculated beforehand in the DFT code, with the same PAW files. A threshold shift is the vacuum step of a blank, which is the same stack with a layer of HfO₂, less this stack's.", "check_against_measurements": "This method missed its check: for six elements, differences between mean shifts were 0.32 V off, where 0.25 was allowed and predicting no change gives 0.44. That supports a large change's direction, and not its size. The other quantities are unchecked. No measured shift was compared for Rb.", "limits": "There is no silicon channel, gate metal or fixed charge, and the layer was put at the interface by hand. The potentials have no explicit long-range electrostatics. PET-MAD's energies favour large dipoles more than r²SCAN's do, so it probably exaggerates differences between layers. The slab's free faces can set its gap. The melt's height is fixed by an assumed volume for each oxide, which the added thickness mostly repeats.", "note": "This is one small glass. Its step scatters from glass to glass by 0.6 to 1.2 V, depending on the layer, so only the mean of many is a prediction. A state's shares are as the DFT code divides it among the atoms, and another division would give other shares.", "zero_of_the_shifts": "The blank only adds HfO₂ to HfO₂, which should shift nothing, yet its vacuum step lies 0.26 ± 0.05 V from that of the stack with no layer, for an unknown cause. So the zero of these shifts is unsure by about that much, and those from the blank were mostly more negative than the measured ones.", "threshold_shift_of_all_cells_V": {"mean": -1.18, "standard_error": 0.084, "cells": 128, "mean_from_the_stack_with_no_layer": -0.916}, "r2SCAN": {"vacuum_step_hafnia_less_silica_eV": -0.122, "slab_gap_eV": 4.466, "highest_filled_state_shares": {"O": 0.95, "Si": 0.0, "Hf": 0.04, "Rb": 0.0, "Ta": 0.0}, "lowest_empty_state_shares": {"O": 0.37, "Si": 0.0, "Hf": 0.14, "Rb": 0.0, "Ta": 0.49}, "threshold_shift_V": -1.5, "largest_force_left_eV_per_angstrom": 0.214, "dopants": {"Rb": {"effective_coordination_number": 5.92, "oxygen_bond_angstrom": 2.99, "share_of_its_oxygens_on_Si": 0.55, "share_of_its_oxygens_on_Hf": 0.4}, "Ta": {"effective_coordination_number": 5.0, "oxygen_bond_angstrom": 1.94, "share_of_its_oxygens_on_Si": 0.14, "share_of_its_oxygens_on_Hf": 0.76}}, "Si_O_Si_bridges": 46, "oxygens_on_one_Si": 4, "O_O_bonds": 0}, "structure_from_the_learned_potentials": {"cell_angstrom": [10.5, 10.5, 29.0], "elements": "O Si O Si O O O Si Si Si Si O O O O O O O Si O O O O O O O O Si Si O O O Si Si Si Si O O O O O Si O Si Si O O Si O O O Si Si Si O O Si O O O O O O O O O O Si Si O O Si O O O O Hf O Hf O Hf O O O O O O O Hf O O O O Hf O Hf Hf Hf Hf Hf O O O O O O O O Hf Hf O O O O O O O O Hf Hf O O Hf O Hf O O Hf O Hf O Hf O O Hf O Hf O Hf Hf O Hf O O O O O Rb O Rb Rb O O Ta Rb O O O O Ta Ta Ta O O", "tags": "11100011011101111000110011011101001011001111000111100000000100000100000112211211111112122112122122112222121111211122211212222222211211212212112211111111111111111111", "positions_angstrom": [[7.913, 6.033, 11.91], [2.62, 3.112, 10.755], [6.178, 2.349, 9.606], [8.991, 2.382, 6.11], [5.299, 9.043, 7.009], [9.316, 6.219, 5.024], [10.363, 7.834, 18.362], [9.108, 1.404, 11.506], [4.609, 7.704, 7.592], [0.425, 3.866, 12.653], [5.629, 2.743, 11.105], [2.11, 9.672, 9.775], [9.418, 9.768, 7.371], [9.991, 0.048, 11.519], [7.032, 5.426, 9.461], [2.88, 7.252, 10.765], [4.129, 5.442, 9.23], [3.86, 3.095, 7.897], [1.38, 1.75, 6.469], [6.755, 5.609, 5.016], [0.671, 4.03, 14.241], [4.823, 7.861, 9.188], [10.026, 8.776, 5.023], [5.055, 3.831, 5.758], [6.599, 3.938, 11.577], [8.554, 1.471, 9.948], [8.08, 2.36, 7.464], [4.268, 6.71, 10.199], [9.418, 6.252, 11.365], [9.509, 7.83, 11.767], [10.437, 7.407, 7.222], [9.95, 2.716, 12.012], [5.292, 5.45, 5.69], [2.692, 6.386, 6.041], [2.509, 0.602, 9.131], [8.342, 5.941, 8.65], [5.394, 6.376, 11.318], [9.544, 5.818, 9.776], [0.071, 2.704, 6.382], [8.96, 0.892, 5.405], [1.91, 3.467, 12.141], [2.689, 8.868, 11.131], [10.464, 5.334, 12.158], [10.426, 9.042, 11.189], [9.948, 10.167, 5.873], [8.339, 5.241, 7.209], [8.464, 3.611, 5.191], [7.403, 1.648, 8.789], [5.57, 1.688, 12.292], [1.301, 8.834, 11.991], [2.031, 4.004, 9.539], [4.161, 2.634, 6.375], [5.199, 0.071, 7.524], [8.218, 5.172, 5.59], [0.951, 0.298, 5.871], [2.693, 2.35, 5.703], [10.4, 7.28, 5.591], [2.547, 5.174, 7.134], [3.906, 0.121, 8.502], [10.289, 8.773, 9.597], [8.208, 7.57, 8.49], [5.4, 6.366, 7.057], [3.919, 6.022, 5.007], [6.625, 0.3, 8.232], [1.715, 1.569, 8.032], [2.499, 1.537, 10.46], [4.995, 1.237, 6.398], [9.597, 8.398, 8.221], [3.162, 4.442, 8.462], [3.12, 7.67, 6.935], [1.366, 6.71, 5.189], [6.699, 5.432, 11.055], [7.626, 7.746, 18.397], [1.763, 9.698, 23.989], [1.764, 6.2, 23.993], [6.331, 6.036, 16.605], [3.813, 4.423, 19.803], [1.762, 2.698, 23.99], [6.518, 9.651, 18.612], [0.029, 6.211, 20.339], [3.777, 0.88, 19.851], [2.376, 7.993, 18.21], [5.28, 9.622, 20.341], [5.323, 6.168, 20.19], [6.242, 2.661, 16.685], [4.168, 4.45, 21.98], [7.97, 2.684, 20.136], [9.418, 4.456, 21.978], [2.914, 7.949, 23.565], [7.997, 9.687, 20.01], [0.035, 9.752, 20.21], [9.422, 7.948, 21.98], [5.189, 8.005, 18.287], [2.911, 0.948, 23.562], [6.689, 0.951, 22.176], [1.21, 6.202, 18.57], [0.328, 9.698, 22.46], [5.579, 6.2, 22.464], [3.832, 7.979, 19.798], [9.099, 7.883, 19.894], [9.415, 0.955, 21.977], [1.443, 4.45, 22.175], [9.455, 9.702, 23.928], [9.453, 2.703, 23.929], [7.603, 9.63, 16.687], [9.456, 6.2, 23.935], [5.081, 4.44, 18.229], [2.718, 9.645, 20.072], [1.16, 9.624, 18.477], [9.081, 4.437, 19.908], [6.693, 4.451, 22.174], [2.268, 0.868, 18.35], [0.023, 2.638, 20.344], [7.561, 4.504, 18.442], [4.165, 0.95, 21.979], [7.016, 6.2, 23.993], [4.206, 9.701, 23.937], [3.547, 4.38, 15.429], [6.452, 2.652, 18.66], [8.16, 0.95, 23.561], [6.273, 3.581, 14.312], [4.206, 6.198, 23.933], [8.165, 7.949, 23.564], [1.448, 7.949, 22.174], [2.911, 4.448, 23.564], [7.012, 2.702, 23.991], [6.696, 7.948, 22.175], [5.575, 2.701, 22.463], [7.014, 9.699, 23.99], [9.089, 0.995, 19.941], [2.405, 4.42, 18.117], [5.576, 9.699, 22.464], [7.748, 1.014, 18.276], [7.961, 6.166, 20.16], [0.326, 2.7, 22.46], [10.481, 9.881, 16.563], [8.163, 4.45, 23.563], [1.44, 0.949, 22.173], [1.211, 2.686, 18.6], [0.328, 6.201, 22.464], [5.226, 2.751, 20.302], [5.489, 4.3, 16.028], [4.17, 7.956, 21.982], [4.202, 2.7, 23.932], [2.728, 2.708, 20.02], [5.681, 0.544, 14.679], [4.178, 3.429, 10.919], [6.44, 9.49, 11.202], [2.755, 6.182, 19.983], [3.074, 0.952, 13.581], [9.114, 7.257, 15.834], [1.067, 5.955, 16.446], [10.408, 4.446, 18.448], [6.536, 6.178, 18.61], [4.948, 8.414, 15.462], [1.19, 2.712, 16.529], [3.905, 9.45, 11.908], [5.223, 0.826, 18.46], [10.164, 1.179, 18.238], [6.786, 1.77, 14.034], [8.929, 0.428, 16.696], [1.719, 4.326, 15.848], [8.427, 1.43, 15.195], [7.968, 1.137, 12.579]]}, "structure_after_r2SCAN": {"cell_angstrom": [10.5, 10.5, 29.0], "elements": "O Si O Si O O O Si Si Si Si O O O O O O O Si O O O O O O O O Si Si O O O Si Si Si Si O O O O O Si O Si Si O O Si O O O Si Si Si O O Si O O O O O O O O O O Si Si O O Si O O O O Hf O Hf O Hf O O O O O O O Hf O O O O Hf O Hf Hf Hf Hf Hf O O O O O O O O Hf Hf O O O O O O O O Hf Hf O O Hf O Hf O O Hf O Hf O Hf O O Hf O Hf O Hf Hf O Hf O O O O O Rb O Rb Rb O O Ta Rb O O O O Ta Ta Ta O O", "tags": "11100011011101111000110011011101001011001111000111100000000100000100000112211211111112122112122122112222121111211122211212222222211211212212112211111111111111111111", "positions_angstrom": [[7.858, 5.97, 11.905], [2.553, 3.073, 10.745], [6.188, 2.475, 9.481], [8.991, 2.382, 6.11], [5.299, 9.043, 7.009], [9.316, 6.219, 5.024], [9.317, 6.771, 18.284], [9.011, 1.284, 11.444], [4.609, 7.704, 7.592], [0.252, 3.652, 12.543], [5.578, 2.689, 10.996], [2.051, 9.615, 9.635], [9.418, 9.768, 7.371], [9.912, -0.055, 11.568], [7.02, 5.43, 9.457], [2.775, 7.154, 10.62], [4.173, 5.401, 9.211], [3.86, 3.095, 7.897], [1.38, 1.75, 6.469], [6.755, 5.609, 5.016], [0.139, 3.368, 14.102], [4.811, 7.834, 9.185], [10.026, 8.776, 5.023], [5.055, 3.831, 5.758], [6.498, 3.887, 11.585], [8.454, 1.262, 9.903], [8.08, 2.36, 7.464], [4.236, 6.676, 10.176], [9.385, 6.152, 11.392], [9.54, 7.712, 11.801], [10.437, 7.407, 7.222], [9.868, 2.646, 11.624], [5.292, 5.45, 5.69], [2.692, 6.386, 6.041], [2.492, 0.579, 9.11], [8.342, 5.941, 8.65], [5.337, 6.325, 11.318], [9.526, 5.776, 9.786], [0.071, 2.704, 6.382], [8.96, 0.892, 5.405], [1.805, 3.411, 12.118], [2.641, 8.783, 10.961], [10.373, 5.195, 12.21], [10.38, 8.963, 11.217], [9.948, 10.167, 5.873], [8.339, 5.241, 7.209], [8.464, 3.611, 5.191], [7.378, 1.645, 8.757], [5.52, 1.442, 11.956], [1.318, 8.814, 11.914], [2.016, 3.997, 9.521], [4.161, 2.634, 6.375], [5.199, 0.071, 7.524], [8.218, 5.172, 5.59], [0.951, 0.298, 5.871], [2.693, 2.35, 5.703], [10.4, 7.28, 5.591], [2.547, 5.174, 7.134], [3.906, 0.121, 8.502], [10.242, 8.73, 9.622], [8.208, 7.57, 8.49], [5.4, 6.366, 7.057], [3.919, 6.022, 5.007], [6.625, 0.3, 8.232], [1.715, 1.569, 8.032], [2.423, 1.489, 10.451], [4.995, 1.237, 6.398], [9.597, 8.398, 8.221], [3.162, 4.442, 8.462], [3.12, 7.67, 6.935], [1.366, 6.71, 5.189], [6.644, 5.374, 11.04], [6.594, 6.755, 18.295], [0.628, 8.627, 23.88], [0.629, 5.129, 23.884], [5.403, 5.106, 16.552], [2.759, 3.371, 19.693], [0.626, 1.626, 23.881], [5.45, 8.596, 18.513], [-1.095, 5.142, 20.234], [2.684, -0.17, 19.726], [1.332, 6.93, 18.137], [4.174, 8.568, 20.213], [4.224, 5.113, 20.105], [5.219, 1.622, 16.548], [3.033, 3.379, 21.871], [6.864, 1.634, 20.024], [8.282, 3.384, 21.87], [1.779, 6.878, 23.456], [6.893, 8.649, 19.931], [-1.073, 8.697, 20.09], [8.286, 6.877, 21.871], [4.15, 6.914, 18.21], [1.775, -0.123, 23.453], [5.554, -0.12, 22.067], [0.139, 5.162, 18.498], [-0.807, 8.627, 22.351], [4.444, 5.128, 22.355], [2.76, 6.911, 19.701], [8.02, 6.854, 19.793], [8.279, -0.117, 21.868], [0.308, 3.379, 22.066], [8.319, 8.631, 23.819], [8.317, 1.631, 23.82], [6.523, 8.677, 16.494], [8.321, 5.129, 23.826], [4.071, 3.444, 18.123], [1.625, 8.591, 19.97], [0.117, 8.534, 18.402], [8.007, 3.379, 19.784], [5.558, 3.38, 22.065], [1.18, -0.198, 18.218], [-1.072, 1.581, 20.226], [6.527, 3.452, 18.312], [3.029, -0.122, 21.87], [5.88, 5.128, 23.884], [3.07, 8.63, 23.828], [2.724, 3.352, 15.379], [5.378, 1.594, 18.537], [7.024, -0.121, 23.452], [5.668, 2.922, 14.284], [3.07, 5.126, 23.824], [7.029, 6.878, 23.455], [0.313, 6.878, 22.065], [1.775, 3.376, 23.455], [5.877, 1.631, 23.882], [5.56, 6.877, 22.066], [4.44, 1.63, 22.354], [5.879, 8.627, 23.881], [8.0, -0.042, 19.841], [1.41, 3.384, 17.969], [4.441, 8.628, 22.356], [6.67, -0.064, 18.184], [6.861, 5.123, 20.038], [-0.81, 1.629, 22.352], [9.408, 8.814, 16.535], [7.027, 3.379, 23.454], [0.304, -0.122, 22.064], [0.131, 1.626, 18.453], [-0.808, 5.13, 22.355], [4.123, 1.689, 20.172], [4.632, 3.361, 15.965], [3.035, 6.884, 21.874], [3.067, 1.628, 23.823], [1.634, 1.667, 19.868], [5.358, -0.167, 14.062], [4.115, 3.373, 10.898], [6.462, 9.339, 11.128], [1.665, 5.104, 19.899], [2.792, 0.714, 13.423], [8.118, 6.219, 15.778], [0.088, 4.981, 16.396], [9.386, 3.394, 18.351], [5.484, 5.166, 18.536], [4.386, 7.76, 14.934], [0.171, 1.764, 16.367], [3.915, 9.295, 11.674], [4.136, -0.226, 18.331], [9.068, 0.21, 18.12], [6.412, 1.238, 13.853], [7.914, -0.573, 16.617], [0.906, 3.385, 15.906], [7.753, 0.641, 15.206], [7.925, 1.117, 12.58]]}, "run_times": ["melt and quench of 2 cells with the learned potential PET-MAD, 64 runs (164 atoms): 2,657 to 6,683 s each on 4 vCPUs (AMD EPYC, Intel Xeon).", "r²SCAN relaxation, 128 runs (164 atoms): 102 to 1,099 s each on 16 vCPUs (AMD EPYC, Intel Xeon).", "HSE06 single point, 4 runs (164 atoms): 450 to 1,037 s each on 16 vCPUs (AMD EPYC, Intel Xeon)."]}